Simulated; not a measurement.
{"formula": "La4AuTeSe2", "space_group": "P2/m", "property": "relaxed structure and formation energy", "method": {"name": "r²SCAN+rVV10", "program": "dft"}, "notes": ["A learned potential took the relaxation's first steps, and DFT finished it. No distortion of lower symmetry was looked for, except any that an order of spins or orbitals brings, so the crystal may be unstable against one.", "The values with spin–orbit coupling rest on a further run, with no atom moved and the spins started along c. All the others leave it out.", "The hull is built from a list of measured and predicted phases of these elements, in the same method. Most of those were relaxed by a learned potential and then loosely by DFT, which in a few left the potential's cell as it was.", "In our tests the cohesive energies of 22 transition metals missed by 0.4 eV per atom on average, and a compound carries its elements' errors in proportion.", "The states at the Fermi level are averaged over about 0.1 eV.", "A label such as La1 counts that element's sites, in the structure's order.", "Our list of phases has no other structure of this formula, so none was compared."], "caution": "Some of these results are doubtful; see the notes after them.", "structure": {"cell": {"a": 7.682, "b": 4.314, "c": 7.67, "beta": 108.92}, "sites": [["La", "2m", 0.2398, 0, 0.7347], ["La", "2n", 0.241, 0.5, 0.2515], ["Au", "1a", 0, 0, 0], ["Te", "1e", 0.5, 0.5, 0], ["Se", "1f", 0, 0.5, 0.5], ["Se", "1g", 0.5, 0, 0.5]], "relaxed_in": "r²SCAN+rVV10", "before_relaxation": {"source": "a calculated one from the Alexandria database", "space_group": "P2/m", "cell": {"a": 7.688, "b": 4.339, "c": 7.7, "beta": 108.99}, "sites": [["La", "2m", 0.2407, 0, 0.7324], ["La", "2n", 0.2447, 0.5, 0.2559], ["Au", "1a", 0, 0, 0], ["Te", "1e", 0.5, 0.5, 0], ["Se", "1f", 0, 0.5, 0.5], ["Se", "1g", 0.5, 0, 0.5]]}}, "values": {"formation_energy_eV_per_atom": -1.77, "energy_above_hull_meV_per_atom": 45, "cohesive_energy_eV_per_atom": 5.35, "band_gap_eV": 0.0, "states_at_fermi_level_per_eV_per_atom": 0.76, "unenhanced_sommerfeld_coefficient_mJ_per_K2_per_mol_of_atoms": 1.79, "density_g_per_cm3": 7.17, "volume_Å3_per_atom": 30.05, "magnetic_order": "ferromagnetic", "kind_of_order_is_decided_in_this_method": false, "net_moment_μB_per_formula_unit": 0.29, "formation_energy_with_spin_orbit_eV_per_atom": -1.778, "band_gap_with_spin_orbit_eV": 0.0, "dimensions_of_bonding": 3, "is_polar": false, "nearest_neighbours_Å": {"La–Se": 3.02, "La–Au": 3.08, "La–Te": 3.19}, "neighbours": {"La1": "3 Se (2 at 3.02 and 1 at 3.09 Å), 1 Au at 3.16 Å and 2 Te at 3.19 Å", "La2": "3 Se (1 at 3.06 and 2 at 3.13 Å), 2 Au at 3.08 Å and 1 Te at 3.19 Å [LaSe₃Te, with angles of 87, 88, 91 and 179°]", "Au": "6 La (4 at 3.08 and 2 at 3.16 Å) [octahedron]", "Te": "6 La at 3.19 Å", "Se1": "6 La (4 at 3.02 and 2 at 3.06 Å)", "Se2": "6 La (2 at 3.09 and 4 at 3.13 Å)"}, "lowest_mixture_of_other_formulas": [{"formula": "LaSe", "space_group": "Fm-3m", "share_of_atoms": 0.5, "formation_energy_eV_per_atom": -2.274, "structure_is_from": "the Materials Project"}, {"formula": "LaAu", "space_group": "Cmcm", "share_of_atoms": 0.25, "formation_energy_eV_per_atom": -0.87, "structure_is_from": "the Materials Project"}, {"formula": "LaTe", "space_group": "Fm-3m", "share_of_atoms": 0.25, "formation_energy_eV_per_atom": -1.842, "structure_is_from": "the Materials Project"}], "energy_above_that_mixture_meV_per_atom": 45}, "notes_on_the_results": {"notes": ["Its moments are too faint for the states to be ranked, so the kind of order isn't decided.", "Through its 2 Te and 3 Se, La1 shares edges with 8 La, and corners with 9 La (La–Se/Te–La 90 to 180°). Through its 1 Te and 3 Se, La2 shares edges with 5 La, and corners with 10 La (La–Se/Te–La 87 to 180°). That count leaves out Au.", "The formation energy is relative to double hcp La, fcc Au, trigonal Te and trigonal Se.", "DFT often gives a metal weak moments that the real one lacks, so this one's may not be real.", "Its states at the Fermi level have no value with spin–orbit coupling, since the ground state and the further runs with it and without it don't all have the same net moment, which may or may not be the coupling's doing."], "on_the_method": {"known_error": "On compounds with a large volume per atom in our tests, it missed measured formation enthalpies by 0.06 eV per atom and volumes by 1.7% on average. Its competing phases and elements may have used any of our builds. Put on one zero, their energies agreed within 0.13 meV per atom in nine of ten, but about one magnetic run in fifty ended in another state."}}, "run_times": {"relaxation_and_ground_state": ["The learned potential PET-MAD, first guess at the structure, which DFT may not use (8 atoms): 15 s on 4 vCPUs (AMD EPYC).", "r²SCAN+rVV10 single point, 2 runs (8 atoms): 15 s (128 k-points, light settings) and 20 s (36 k-points, spin-polarised) on 4 vCPUs (AMD EPYC).", "r²SCAN+rVV10 single point, 8 runs (spin-polarised): from 12 s (8 atoms, 128 k-points, light settings) to 40 s (8 atoms, 384 k-points) on 16 vCPUs (AMD EPYC), summing to 3.1 min.", "r²SCAN+rVV10 relaxation, 2 runs (8 atoms, 144 k-points, spin-polarised, 5 steps): 38 to 52 s each on 16 vCPUs.", "r²SCAN+rVV10 single point with band energies (8 atoms, 384 k-points, bands at 274 k-points, spin-polarised): 51 s on 16 vCPUs (AMD EPYC).", "r²SCAN+rVV10 single point with density of states (8 atoms, 80 k-points, 640-point k-mesh for the density of states, spin-polarised): 21 s on 16 vCPUs (AMD EPYC).", "r²SCAN+rVV10+SOC single point with density of states (8 atoms, 80 k-points, 640-point k-mesh for the density of states): 92 s on 16 vCPUs (AMD EPYC).", "Together these used 2.0 vCPU-hours."]}}